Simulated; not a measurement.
{"formula": "HfZn2", "space_group": "P6_3/mmc", "property": "surface energy and work function", "of": {"face": "(1 0 -1 0)", "terminations": ["2 Zn, with Hf4Zn2 at 0.72 Å beneath it as cut", "Hf2Zn3, with 4 Zn at 0.76 Å beneath it as cut"]}, "method": {"name": "r²SCAN on a slab", "program": "dft", "known_error": "In our r²SCAN tests on four faces of Fe and Ni, work functions were 0.25 to 1.0 eV too low, and Fe's mean surface energy matched measurement; other magnets' are untested."}, "notes": ["The slab was started in the crystal's magnetic order, and no other was tried at the face.", "The surface stress is rough: in our test on one face of a metal, it went from 0.8 to 1.9 N/m with the mesh and the thickness.", "The moments are sizes, for each element's outermost atoms, however deep those lie. Each is within a sphere whose radius is about 0.4 of its atom's shortest bond, so a change in that bond at the face changes the value by that alone.", "The cut breaks 34.7 Hf–Zn (3.01 to 3.04 Å), 16.2 Zn–Zn (2.50 to 2.66 Å) and 6.9 Hf–Hf (3.17 Å) bonds per nm², for the two new faces together.", "The slab's two sides differ, so its energy and stress are their means, and any pair of numbers is in the order of the terminations.", "The slab is bare and stoichiometric. A learned potential (PET-OMat) chose its cut and starting positions, from which r²SCAN relaxed it, with its middle held. A reconstruction may have been missed, and no other thickness was tried.", "The values leave out spin–orbit coupling.", "The remaining notes are on the crystal's structure and ground state.", "r²SCAN can give a metal moments that are too large, or that the real one lacks, and can choose the wrong order."], "structure": {"cell": {"a": 5.163, "c": 16.761}, "sites": [["Hf", "4e", 0, 0, 0.0921], ["Hf", "4f", "1/3", "2/3", 0.1562], ["Zn", "4f", "1/3", "2/3", 0.627], ["Zn", "6g", 0.5, 0, 0], ["Zn", "6h", 0.8384, 0.6768, 0.25]], "relaxed_in": "r²SCAN", "starting_structure": "a calculated one from the Materials Project", "slab": {"atoms": 72, "thickness_A": 13.4, "surface_cell": {"a": 5.16, "b": 16.76, "gamma": 90.0}}}, "values": {"mean_surface_energy_J_per_m2": 1.8, "work_function_eV": [4.03, 4.06], "mean_tensile_surface_stress_averaged_over_directions_N_per_m": 1.5, "outer_atoms_move_out_from_slab_middle_A": [{"Zn": -0.09}, {"Hf": -0.13, "Zn": {"least": -0.25, "greatest": 0.11}}], "moment_within_spheres_of_topmost_atoms_μB": [{"Hf": 0.48}, {"Hf": 0.46}], "their_moment_within_spheres_in_the_crystal_μB": [{"Hf": 0.61}, {"Hf": 0.59}]}, "ground_state": {"method": "r²SCAN", "program": "dft", "energy_above_hull_meV_per_atom": 0, "magnetic_order": "ferromagnetic"}, "notes_on_the_results": {"notes": ["Another cut of this face gives 1.81 J/m², as the mean of its two sides.", "Another cut of this face gives 1.8 J/m²."]}, "run_times": {"this_property": ["The learned potential PET-OMat, first guess at the structure, which DFT may not use (24 atoms): 9 s on 4 vCPUs (AMD EPYC).", "The learned potential PET-OMat, screening and relaxations of candidate slabs, 3 runs (at most 96 atoms): from 51 s (1 face) to 96 s (6 faces) on 16 vCPUs (Intel Xeon), summing to 3.4 min.", "r²SCAN relaxation in a fixed cell, 2 runs (24 atoms, 49 k-points, spin-polarised, cell with vacuum): 2.6 min (5 steps) and 4.5 min (4 steps) on 4 vCPUs (Intel Xeon Platinum 8488C).", "r²SCAN relaxation in a fixed cell, 5 runs (72 atoms, 21 k-points, spin-polarised, cell with vacuum): from 5.0 min (4 steps) to 27 min (5 steps) on 16 vCPUs (Intel Xeon), summing to 68 min.", "r²SCAN single point, 5 runs (spin-polarised): from 37 s (24 atoms, 121 k-points, cell with vacuum) to 9.9 min (24 atoms, 660 k-points) on 16 vCPUs, summing to 27 min.", "r²SCAN single point (24 atoms, 121 k-points, spin-polarised, cell with vacuum): 5.9 min on 4 vCPUs (Intel Xeon Platinum 8488C).", "r²SCAN single point, 3 runs (spin-polarised): from 10 s (24 atoms, 660 k-points) to 28 s (72 atoms, 44 k-points, cell with vacuum) on one H100 GPU, summing to 56 s.", "r²SCAN single point (72 atoms, 44 k-points, spin-polarised, cell with vacuum): 18 min on 32 vCPUs (Intel Xeon).", "Together these used 37 vCPU-hours and 56 s of an H100.", "These runs were for 7 cuts of its faces together."]}}